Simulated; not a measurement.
{"material": "amorphous Si₀.₇Ca₀.₃O₁.₇ on Si", "family": "amorphous insulators on silicon, germanium and other cubic channels", "design": {"channel": "Si", "host": "Si", "guest": "Ca", "share": 0.3, "nitrogen": 0}, "what": "one periodic stack of amorphous Si₀.₇Ca₀.₃O₁.₇ and Si(001), with two interfaces", "formula": "Ca14O96Si121", "method": "A stack is periodic, with two abrupt interfaces on Si(001), and has no native oxide, interlayer, hydrogen or fixed charge. The insulator has just enough extra anions to take the electrons of the faces' cut bonds. The insulator was melted and quenched between the faces by the learned potential PET-MAD, with every mass set to 25 u, under restraints that keep the channel whole, its back bonds free of anions, the anions apart and the film unpolarised. Then r²SCAN relaxed it for up to about eight steps at one k-point, with the channel's inner planes held, and lined up the two sides by the potentials at their atoms. The insulator's edges are medians over 6 cells of the glass alone, which PET-MAD quenched and r²SCAN relaxed. They are from PBE0 with 1/ε∞ of exact exchange, in one snapshot of PET-MAD's zero-point and 300 K vibrations. The channel's edges are HSE06's at r²SCAN's lattice, with the valence edge raised as spin–orbit coupling raises r²SCAN's. The code is our DFT code, but for the channel's lattice and spin–orbit shift and the glass's ε∞, which are VASP's.", "check_against_measurements": {"summary": "This method failed its check, against internal photoemission from one group on 12 channels and photoemission from seven groups on silicon. Between channels, a change in the insulator's conduction edge over the channel's valence edge was 0.68 eV off (root mean square), where 0.5 was allowed and predicting no change gives 0.70. A change of insulator was 0.69 eV off for electrons, against 0.64, and 0.87 for holes, against 0.92. Without silica, both were about twice as far off as predicting no change. Against internal photoemission, the conduction edges of insulators other than silica lay 0.5 eV too low on silicon, on average, and 0.5 eV too high on germanium. Barriers for holes were 0.7 eV too high on average, and Al₂O₃'s and HfO₂'s on silicon 0.9 to 2.3 eV too high. Nine of the alloy channels weren't compared, SiGe among them. The channel's gap, which the barrier for electrons subtracts, is unchecked, as are the density, the permittivity and the bonds.", "properties": {}}, "caveats": ["The potential feels no long-range field, and it sets where the ions near the interface end up, and so the interface's dipole. Melting eight pairs again in r²SCAN moved their mean barriers by up to 0.7 eV, and the standard errors leave that out.", "A stack has a gap if r²SCAN gives it over 0.3 eV at its one k-point. The others are averaged in, and the mean is unsound if they are the majority.", "By our own rule, a cell is partly crystallised if its cations' strongest Bragg peak is over half a perfect crystal's. Glassy ones have 0.15 to 0.4 of it, and some lie between.", "The hybrid's gaps of these glasses can miss those of real films by about 2 eV either way. Silica's is 9.9 eV against a measured 8.9 (Afanas'ev and Stesmans, 2000)."], "against_photoemission": "This very pair wasn't compared. In the check's SiO₂ on Si, the insulator's conduction edge over the channel's valence edge is 0.11 eV below the median of 3 series of measurements (whose values span 0.2 eV), and the barrier for holes is 1.13 eV above the median of 5 series of measurements (whose values span 0.5 eV). This design may miss by another amount.", "this_stack": {"electron_barrier_ev": 2.294, "hole_barrier_ev": 4.812, "r2scan_gap_at_one_k_point_ev": 0.879}, "mean_of_all_stacks": {"electron_barrier_ev": 2.419, "hole_barrier_ev": 4.687, "percent_with_a_gap": 100.0}, "partly_crystallised": false, "strongest_bragg_peak_of_the_cations": 0.213, "mean_atom_of_the_channel_faces": {"bonds_to_insulator_anions": 2.0, "bonds_to_insulator_cations": 0.0, "bonds_along_the_face": 0.0, "share_with_under_four_bonds": 0.0}, "largest_force_left_ev_angstrom": 0.586, "quench_ps": 13.8, "structure_from_learned_potential": {"lattice_angstrom": [[10.88, 0.0, 0.0], [0.0, 10.88, 0.0], [0.0, 0.0, 32.58]], "sites_fractional": [["Si", 0.0167, 0.0244, 0.4204], ["Si", 0.2291, 0.2206, 0.4162], ["Si", 0.9934, 0.4906, 0.4124], ["Si", 0.2816, 0.7779, 0.4243], ["Si", 0.486, 0.9925, 0.4233], ["Si", 0.7888, 0.2841, 0.4213], ["Si", 0.5349, 0.5269, 0.4201], ["Si", 0.734, 0.7434, 0.4129], ["Si", 0.1273, 0.3689, 0.3738], ["Si", 0.3773, 0.1204, 0.3765], ["Si", 0.1277, 0.8749, 0.3813], ["Si", 0.377, 0.6269, 0.3805], ["Si", 0.6319, 0.3742, 0.3792], ["Si", 0.8781, 0.1318, 0.3773], ["Si", 0.6208, 0.8868, 0.376], ["Si", 0.8785, 0.6308, 0.3738], ["Si", 0.0011, 0.248, 0.3327], ["Si", 0.2495, 0.9977, 0.3352], ["Si", 0.006, 0.7551, 0.335], ["Si", 0.2535, 0.502, 0.3357], ["Si", 0.5019, 0.2517, 0.3363], ["Si", 0.7522, 0.0051, 0.3352], ["Si", 0.4998, 0.7523, 0.3353], ["Si", 0.7497, 0.5016, 0.3343], ["Si", 0.125, 0.125, 0.2922], ["Si", 0.375, 0.375, 0.2922], ["Si", 0.125, 0.625, 0.2922], ["Si", 0.375, 0.875, 0.2922], ["Si", 0.625, 0.125, 0.2922], ["Si", 0.875, 0.375, 0.2922], ["Si", 0.625, 0.625, 0.2922], ["Si", 0.875, 0.875, 0.2922], ["Si", 0.0, 0.0, 0.2505], ["Si", 0.25, 0.25, 0.2505], ["Si", 0.0, 0.5, 0.2505], ["Si", 0.25, 0.75, 0.2505], ["Si", 0.5, 0.0, 0.2505], ["Si", 0.75, 0.25, 0.2505], ["Si", 0.5, 0.5, 0.2505], ["Si", 0.75, 0.75, 0.2505], ["Si", 0.125, 0.375, 0.2087], ["Si", 0.375, 0.125, 0.2087], ["Si", 0.125, 0.875, 0.2087], ["Si", 0.375, 0.625, 0.2087], ["Si", 0.625, 0.375, 0.2087], ["Si", 0.875, 0.125, 0.2087], ["Si", 0.625, 0.875, 0.2087], ["Si", 0.875, 0.625, 0.2087], ["Si", 0.0, 0.25, 0.167], ["Si", 0.25, 0.0, 0.167], ["Si", 0.0, 0.75, 0.167], ["Si", 0.25, 0.5, 0.167], ["Si", 0.5, 0.25, 0.167], ["Si", 0.75, 0.0, 0.167], ["Si", 0.5, 0.75, 0.167], ["Si", 0.75, 0.5, 0.167], ["Si", 0.125, 0.125, 0.1252], ["Si", 0.375, 0.375, 0.1252], ["Si", 0.125, 0.625, 0.1252], ["Si", 0.375, 0.875, 0.1252], ["Si", 0.625, 0.125, 0.1252], ["Si", 0.875, 0.375, 0.1252], ["Si", 0.625, 0.625, 0.1252], ["Si", 0.875, 0.875, 0.1252], ["Si", 0.0016, 0.9969, 0.0809], ["Si", 0.2493, 0.2492, 0.0838], ["Si", 0.0021, 0.5017, 0.0855], ["Si", 0.2456, 0.7511, 0.08], ["Si", 0.5016, 0.9956, 0.0841], ["Si", 0.7527, 0.2462, 0.0869], ["Si", 0.4976, 0.5026, 0.084], ["Si", 0.749, 0.7525, 0.0827], ["Si", 0.128, 0.3803, 0.0437], ["Si", 0.3718, 0.1181, 0.0443], ["Si", 0.111, 0.8679, 0.0337], ["Si", 0.3777, 0.622, 0.0388], ["Si", 0.6242, 0.368, 0.0487], ["Si", 0.8715, 0.1271, 0.043], ["Si", 0.6254, 0.8755, 0.0395], ["Si", 0.8765, 0.6238, 0.0444], ["Si", 0.971, 0.2847, 0.0076], ["Si", 0.269, 0.9799, 0.0001], ["Si", 0.0048, 0.7018, 0.9916], ["Si", 0.2332, 0.5129, 0.9975], ["Si", 0.5159, 0.2311, 0.0078], ["Si", 0.7249, 0.0297, 0.0009], ["Si", 0.4786, 0.7731, 0.998], ["Si", 0.7595, 0.4812, 0.0096], ["O", 0.8357, 0.839, 0.7164], ["Ca", 0.0663, 0.441, 0.5626], ["O", 0.2422, 0.5641, 0.8423], ["O", 0.4472, 0.3047, 0.9722], ["Ca", 0.242, 0.4926, 0.477], ["O", 0.9574, 0.6759, 0.9455], ["Si", 0.9954, 0.2439, 0.9178], ["O", 0.867, 0.8318, 0.5253], ["O", 0.2909, 0.487, 0.7656], ["Si", 0.9708, 0.9278, 0.5107], ["O", 0.0392, 0.2351, 0.9662], ["Si", 0.3363, 0.4269, 0.6229], ["O", 0.6524, 0.0471, 0.6572], ["O", 0.884, 0.6949, 0.6507], ["O", 0.752, 0.2293, 0.4637], ["O", 0.1569, 0.3347, 0.517], ["Ca", 0.1977, 0.9875, 0.5743], ["O", 0.2552, 0.7119, 0.7128], ["O", 0.5923, 0.0381, 0.8267], ["Si", 0.8437, 0.2503, 0.7707], ["O", 0.2617, 0.186, 0.7452], ["Si", 0.2052, 0.4619, 0.8042], ["O", 0.0601, 0.481, 0.7969], ["Si", 0.9118, 0.8239, 0.6736], ["O", 0.4473, 0.6177, 0.5362], ["Ca", 0.0935, 0.5635, 0.9048], ["Ca", 0.7047, 0.1087, 0.5103], ["Si", 0.9455, 0.1537, 0.5757], ["O", 0.6992, 0.1959, 0.7718], ["Si", 0.7207, 0.8469, 0.7491], ["O", 0.0647, 0.1373, 0.6101], ["O", 0.6176, 0.1309, 0.9915], ["Si", 0.5385, 0.7374, 0.9022], ["Si", 0.3438, 0.6842, 0.8375], ["O", 0.1042, 0.8634, 0.5173], ["Si", 0.2978, 0.0924, 0.7079], ["O", 0.4507, 0.2094, 0.7944], ["O", 0.2082, 0.3377, 0.6171], ["O", 0.7642, 0.8015, 0.4576], ["O", 0.5981, 0.4872, 0.761], ["O", 0.6248, 0.2771, 0.8408], ["Si", 0.133, 0.0275, 0.9189], ["Si", 0.871, 0.0043, 0.9192], ["O", 0.6456, 0.7175, 0.7522], ["O", 0.7479, 0.5696, 0.7027], ["O", 0.0806, 0.5539, 0.4446], ["O", 0.3484, 0.4681, 0.6693], ["O", 0.1345, 0.6246, 0.9924], ["Si", 0.3994, 0.8605, 0.6287], ["O", 0.8476, 0.9225, 0.8807], ["O", 0.8727, 0.9419, 0.6468], ["Si", 0.7083, 0.5767, 0.7502], ["Si", 0.5552, 0.9919, 0.6899], ["Ca", 0.9744, 0.9533, 0.7637], ["O", 0.9838, 0.0463, 0.542], ["O", 0.3932, 0.9932, 0.8714], ["O", 0.8601, 0.3543, 0.8074], ["O", 0.1249, 0.1229, 0.4333], ["O", 0.2386, 0.142, 0.6654], ["Si", 0.9034, 0.3108, 0.6809], ["Ca", 0.4639, 0.0084, 0.5303], ["O", 0.6893, 0.5461, 0.9728], ["Si", 0.5409, 0.0082, 0.8727], ["O", 0.3872, 0.3346, 0.5255], ["Si", 0.5671, 0.5544, 0.5146], ["O", 0.3998, 0.7048, 0.8839], ["O", 0.0521, 0.8451, 0.6903], ["O", 0.2605, 0.4714, 0.9501], ["O", 0.2415, 0.3161, 0.8168], ["Ca", 0.4355, 0.6184, 0.7344], ["O", 0.5067, 0.5118, 0.47], ["O", 0.6238, 0.9485, 0.7317], ["O", 0.8776, 0.1555, 0.9103], ["O", 0.2378, 0.9587, 0.7191], ["O", 0.5633, 0.1882, 0.5523], ["O", 0.3967, 0.9661, 0.5955], ["O", 0.4376, 0.7258, 0.6109], ["Si", 0.5781, 0.2757, 0.8894], ["O", 0.446, 0.6445, 0.8063], ["O", 0.9925, 0.3834, 0.9045], ["O", 0.9556, 0.979, 0.4647], ["O", 0.2543, 0.8552, 0.6454], ["O", 0.9321, 0.2908, 0.5641], ["O", 0.0546, 0.2932, 0.6771], ["O", 0.8256, 0.5802, 0.7817], ["Si", 0.5058, 0.3219, 0.5558], ["O", 0.2387, 0.0446, 0.9542], ["Ca", 0.8052, 0.5072, 0.915], ["O", 0.6371, 0.6336, 0.4225], ["O", 0.8598, 0.3291, 0.7278], ["O", 0.1676, 0.9405, 0.8805], ["Si", 0.9143, 0.4943, 0.8112], ["O", 0.534, 0.053, 0.4646], ["O", 0.8137, 0.0978, 0.5928], ["O", 0.6783, 0.6542, 0.5147], ["O", 0.9113, 0.5694, 0.8543], ["O", 0.4461, 0.0862, 0.7034], ["O", 0.453, 0.3587, 0.6021], ["O", 0.6395, 0.6403, 0.8878], ["Ca", 0.2951, 0.2734, 0.9292], ["O", 0.2521, 0.725, 0.4716], ["Si", 0.2728, 0.249, 0.5088], ["O", 0.4877, 0.8742, 0.6692], ["O", 0.0095, 0.9786, 0.9396], ["Si", 0.1399, 0.228, 0.6422], ["O", 0.8678, 0.3856, 0.9913], ["O", 0.7938, 0.8773, 0.7902], ["O", 0.9377, 0.1394, 0.7726], ["O", 0.3736, 0.8771, 0.9886], ["Si", 0.2996, 0.1945, 0.7932], ["O", 0.1221, 0.6062, 0.5265], ["O", 0.4444, 0.3441, 0.8862], ["Ca", 0.4913, 0.4397, 0.8157], ["O", 0.3838, 0.8836, 0.4355], ["O", 0.1186, 0.1675, 0.8994], ["O", 0.9951, 0.5718, 0.7079], ["O", 0.8464, 0.1826, 0.6654], ["O", 0.2759, 0.7675, 0.5539], ["O", 0.6403, 0.8993, 0.5233], ["O", 0.2505, 0.0649, 0.8135], ["Si", 0.7912, 0.0663, 0.6407], ["Si", 0.2032, 0.8327, 0.6922], ["Si", 0.8795, 0.567, 0.6792], ["Si", 0.1796, 0.7338, 0.5156], ["Si", 0.2737, 0.9525, 0.846], ["O", 0.8886, 0.3947, 0.4294], ["O", 0.2946, 0.272, 0.4582], ["O", 0.7772, 0.9798, 0.9575], ["Si", 0.5958, 0.174, 0.8058], ["O", 0.5673, 0.1273, 0.9011], ["O", 0.2771, 0.8162, 0.8253], ["O", 0.5868, 0.8747, 0.8887], ["O", 0.2772, 0.1115, 0.5264], ["O", 0.8747, 0.4342, 0.6538], ["O", 0.5149, 0.7238, 0.9517], ["O", 0.5998, 0.4334, 0.5413], ["Ca", 0.5123, 0.4837, 0.9432], ["Si", 0.7286, 0.7958, 0.5061], ["Ca", 0.1776, 0.5048, 0.7066], ["O", 0.2903, 0.5423, 0.5928], ["Si", 0.3642, 0.6597, 0.574], ["Ca", 0.7858, 0.7614, 0.8484], ["O", 0.6656, 0.3572, 0.9165]]}, "structure_after_r2scan": {"lattice_angstrom": [[10.88, 0.0, 0.0], [0.0, 10.88, 0.0], [0.0, 0.0, 32.58]], "sites_fractional": [["Si", 0.0158, 0.0229, 0.4184], ["Si", 0.2266, 0.2203, 0.4139], ["Si", 0.9937, 0.487, 0.412], ["Si", 0.2798, 0.7765, 0.4218], ["Si", 0.484, 0.9899, 0.4199], ["Si", 0.7851, 0.2847, 0.4186], ["Si", 0.5323, 0.5272, 0.4171], ["Si", 0.7326, 0.7414, 0.4103], ["Si", 0.1255, 0.3685, 0.3727], ["Si", 0.3757, 0.121, 0.3753], ["Si", 0.1258, 0.8734, 0.3803], ["Si", 0.3739, 0.6258, 0.379], ["Si", 0.6295, 0.3746, 0.3776], ["Si", 0.8757, 0.1303, 0.3768], ["Si", 0.6206, 0.8853, 0.3745], ["Si", 0.8799, 0.6291, 0.3738], ["Si", 0.9997, 0.2462, 0.3322], ["Si", 0.2484, 0.9971, 0.3345], ["Si", 0.0045, 0.7537, 0.3342], ["Si", 0.2518, 0.5003, 0.3347], ["Si", 0.5012, 0.2513, 0.3352], ["Si", 0.7519, 0.0044, 0.3342], ["Si", 0.499, 0.7509, 0.3343], ["Si", 0.7499, 0.5018, 0.3338], ["Si", 0.125, 0.125, 0.2922], ["Si", 0.375, 0.375, 0.2922], ["Si", 0.125, 0.625, 0.2922], ["Si", 0.375, 0.875, 0.2922], ["Si", 0.625, 0.125, 0.2922], ["Si", 0.875, 0.375, 0.2922], ["Si", 0.625, 0.625, 0.2922], ["Si", 0.875, 0.875, 0.2922], ["Si", 0.0, 0.0, 0.2505], ["Si", 0.25, 0.25, 0.2505], ["Si", 0.0, 0.5, 0.2505], ["Si", 0.25, 0.75, 0.2505], ["Si", 0.5, 0.0, 0.2505], ["Si", 0.75, 0.25, 0.2505], ["Si", 0.5, 0.5, 0.2505], ["Si", 0.75, 0.75, 0.2505], ["Si", 0.125, 0.375, 0.2087], ["Si", 0.375, 0.125, 0.2087], ["Si", 0.125, 0.875, 0.2087], ["Si", 0.375, 0.625, 0.2087], ["Si", 0.625, 0.375, 0.2087], ["Si", 0.875, 0.125, 0.2087], ["Si", 0.625, 0.875, 0.2087], ["Si", 0.875, 0.625, 0.2087], ["Si", 0.0, 0.25, 0.167], ["Si", 0.25, 0.0, 0.167], ["Si", 0.0, 0.75, 0.167], ["Si", 0.25, 0.5, 0.167], ["Si", 0.5, 0.25, 0.167], ["Si", 0.75, 0.0, 0.167], ["Si", 0.5, 0.75, 0.167], ["Si", 0.75, 0.5, 0.167], ["Si", 0.125, 0.125, 0.1252], ["Si", 0.375, 0.375, 0.1252], ["Si", 0.125, 0.625, 0.1252], ["Si", 0.375, 0.875, 0.1252], ["Si", 0.625, 0.125, 0.1252], ["Si", 0.875, 0.375, 0.1252], ["Si", 0.625, 0.625, 0.1252], ["Si", 0.875, 0.875, 0.1252], ["Si", 0.0011, 0.9972, 0.0804], ["Si", 0.2503, 0.2485, 0.0836], ["Si", 0.0022, 0.5019, 0.0853], ["Si", 0.2453, 0.7518, 0.0802], ["Si", 0.503, 0.9945, 0.083], ["Si", 0.7541, 0.2446, 0.0857], ["Si", 0.4995, 0.501, 0.0838], ["Si", 0.7496, 0.7522, 0.0821], ["Si", 0.1285, 0.3805, 0.0434], ["Si", 0.3728, 0.1185, 0.0431], ["Si", 0.1122, 0.8684, 0.033], ["Si", 0.3793, 0.6245, 0.0392], ["Si", 0.6255, 0.3671, 0.0473], ["Si", 0.8733, 0.1258, 0.0401], ["Si", 0.629, 0.875, 0.0368], ["Si", 0.8773, 0.6237, 0.0435], ["Si", 0.973, 0.287, 0.0058], ["Si", 0.2702, 0.9799, 0.9992], ["Si", 0.0052, 0.7045, 0.9912], ["Si", 0.2357, 0.5161, 0.9989], ["Si", 0.5202, 0.2273, 0.0064], ["Si", 0.728, 0.0284, 0.9962], ["Si", 0.4762, 0.7746, 0.997], ["Si", 0.761, 0.4816, 0.0084], ["O", 0.8437, 0.8342, 0.7235], ["Ca", 0.0221, 0.437, 0.5473], ["O", 0.2255, 0.5742, 0.8408], ["O", 0.455, 0.2997, 0.9697], ["Ca", 0.2478, 0.4887, 0.4768], ["O", 0.9566, 0.6847, 0.9444], ["Si", 0.0049, 0.2523, 0.9155], ["O", 0.8649, 0.8246, 0.5227], ["O", 0.2568, 0.5074, 0.7621], ["Si", 0.9685, 0.9218, 0.5087], ["O", 0.0451, 0.2415, 0.964], ["Si", 0.3334, 0.4211, 0.6192], ["O", 0.6421, 0.0592, 0.6545], ["O", 0.868, 0.7001, 0.6539], ["O", 0.7424, 0.2331, 0.4611], ["O", 0.147, 0.3279, 0.5135], ["Ca", 0.1949, 0.9857, 0.573], ["O", 0.2586, 0.7142, 0.7067], ["O", 0.5895, 0.0467, 0.8241], ["Si", 0.8231, 0.2599, 0.7696], ["O", 0.2501, 0.1903, 0.7412], ["Si", 0.1864, 0.4707, 0.8025], ["O", 0.0388, 0.4866, 0.8015], ["Si", 0.9073, 0.8254, 0.6782], ["O", 0.4504, 0.6193, 0.533], ["Ca", 0.1152, 0.5723, 0.9127], ["Ca", 0.6978, 0.1032, 0.5045], ["Si", 0.9377, 0.1433, 0.5742], ["O", 0.6779, 0.21, 0.7677], ["Si", 0.7128, 0.8469, 0.7485], ["O", 0.0593, 0.1378, 0.6073], ["O", 0.6207, 0.1296, 0.9877], ["Si", 0.5136, 0.7426, 0.8999], ["Si", 0.3241, 0.6924, 0.8354], ["O", 0.1014, 0.8577, 0.5158], ["Si", 0.2931, 0.0969, 0.7047], ["O", 0.4327, 0.2021, 0.7919], ["O", 0.2044, 0.3359, 0.6115], ["O", 0.7629, 0.8002, 0.455], ["O", 0.5902, 0.4954, 0.7642], ["O", 0.6071, 0.2823, 0.8386], ["Si", 0.1345, 0.0315, 0.9171], ["Si", 0.874, 0.0172, 0.9141], ["O", 0.6328, 0.7202, 0.7454], ["O", 0.7362, 0.5573, 0.7014], ["O", 0.0799, 0.544, 0.446], ["O", 0.3408, 0.4558, 0.6662], ["O", 0.1335, 0.6216, 0.9864], ["Si", 0.3991, 0.865, 0.6252], ["O", 0.8599, 0.9447, 0.8717], ["O", 0.8583, 0.945, 0.6541], ["Si", 0.6976, 0.5813, 0.7481], ["Si", 0.5501, 0.9988, 0.6878], ["Ca", 0.9322, 0.9697, 0.7988], ["O", 0.9809, 0.0378, 0.5407], ["O", 0.3862, 1.0, 0.8643], ["O", 0.83, 0.3689, 0.8047], ["O", 0.1225, 0.1228, 0.4309], ["O", 0.2364, 0.1451, 0.6614], ["Si", 0.9, 0.3138, 0.6785], ["Ca", 0.4578, 0.0005, 0.5259], ["O", 0.6938, 0.5469, 0.9704], ["Si", 0.533, 0.0133, 0.8689], ["O", 0.3773, 0.3327, 0.5238], ["Si", 0.5657, 0.5494, 0.5115], ["O", 0.3725, 0.7221, 0.8828], ["O", 0.0536, 0.8379, 0.6838], ["O", 0.2732, 0.4738, 0.9521], ["O", 0.2243, 0.3237, 0.8118], ["Ca", 0.4224, 0.6136, 0.737], ["O", 0.5031, 0.5082, 0.467], ["O", 0.6273, 0.9528, 0.7276], ["O", 0.8837, 0.1686, 0.9066], ["O", 0.2399, 0.9604, 0.7139], ["O", 0.5562, 0.1821, 0.5469], ["O", 0.3955, 0.9696, 0.5916], ["O", 0.4423, 0.7318, 0.6074], ["Si", 0.568, 0.2782, 0.8878], ["O", 0.4337, 0.652, 0.807], ["O", 0.007, 0.3928, 0.9027], ["O", 0.9554, 0.9756, 0.4628], ["O", 0.2528, 0.8578, 0.6403], ["O", 0.9116, 0.276, 0.5594], ["O", 0.0502, 0.2959, 0.673], ["O", 0.8167, 0.5932, 0.7784], ["Si", 0.4997, 0.3156, 0.5525], ["O", 0.239, 0.0437, 0.9525], ["Ca", 0.8185, 0.4954, 0.9173], ["O", 0.635, 0.6331, 0.4206], ["O", 0.8578, 0.3253, 0.7258], ["O", 0.1625, 0.9449, 0.8778], ["Si", 0.8923, 0.504, 0.8107], ["O", 0.5328, 0.0492, 0.4614], ["O", 0.8119, 0.0797, 0.5924], ["O", 0.6815, 0.6448, 0.5109], ["O", 0.8687, 0.5732, 0.8538], ["O", 0.4423, 0.0932, 0.702], ["O", 0.4507, 0.3507, 0.5991], ["O", 0.6038, 0.639, 0.8818], ["Ca", 0.295, 0.2755, 0.9312], ["O", 0.2501, 0.7232, 0.4691], ["Si", 0.2653, 0.2444, 0.5064], ["O", 0.4833, 0.8826, 0.6662], ["O", 0.0074, 0.9856, 0.9362], ["Si", 0.1366, 0.2306, 0.6384], ["O", 0.8698, 0.3873, 0.9879], ["O", 0.7569, 0.8684, 0.7947], ["O", 0.9116, 0.1487, 0.7791], ["O", 0.3732, 0.8784, 0.9853], ["Si", 0.2833, 0.2018, 0.7896], ["O", 0.125, 0.6028, 0.5253], ["O", 0.4377, 0.3519, 0.8873], ["Ca", 0.5487, 0.4917, 0.8309], ["O", 0.3822, 0.8816, 0.4327], ["O", 0.1245, 0.1716, 0.8972], ["O", 0.9849, 0.5681, 0.7078], ["O", 0.8398, 0.1905, 0.6609], ["O", 0.2784, 0.7661, 0.5509], ["O", 0.6354, 0.8906, 0.5202], ["O", 0.2283, 0.0729, 0.8104], ["Si", 0.7842, 0.0672, 0.6409], ["Si", 0.2026, 0.8359, 0.6877], ["Si", 0.8693, 0.5673, 0.6791], ["Si", 0.1803, 0.7309, 0.5136], ["Si", 0.2629, 0.9601, 0.8413], ["O", 0.8859, 0.3933, 0.428], ["O", 0.2922, 0.2704, 0.4561], ["O", 0.7743, 0.9859, 0.95], ["Si", 0.5777, 0.1829, 0.8026], ["O", 0.5581, 0.1294, 0.8989], ["O", 0.2617, 0.8241, 0.8201], ["O", 0.5749, 0.8767, 0.8857], ["O", 0.271, 0.1062, 0.5229], ["O", 0.8698, 0.4379, 0.6519], ["O", 0.5071, 0.7233, 0.9494], ["O", 0.5945, 0.4268, 0.5377], ["Ca", 0.5132, 0.4839, 0.9448], ["Si", 0.7265, 0.7893, 0.5034], ["Ca", 0.1721, 0.5174, 0.6998], ["O", 0.2997, 0.5429, 0.5907], ["Si", 0.369, 0.6606, 0.5716], ["Ca", 0.7648, 0.7651, 0.8545], ["O", 0.6637, 0.3629, 0.911]]}, "definitions": "The barrier for holes is the channel's valence edge less the insulator's, and that for electrons is the insulator's conduction edge less the channel's. By our own rule, the glass's valence edge passes over one filled level for every 20 anions, which in oxides usually puts it 0.2 to 0.7 eV under the highest, and with nitrogen can put it further. Its conduction edge passes over up to as many empty levels that are spread over fewer than ten atoms.", "run_times": ["r²SCAN and HSE06 on the channel's crystal in our DFT code (8 atoms): 26 s on 16 vCPUs (Intel Xeon).", "melt, quench and vibrations of the glass with PET-MAD, 6 runs (116 atoms): 2,373 to 3,043 s each on 4 vCPUs (AMD EPYC).", "r²SCAN relaxation of the glass in our DFT code, 6 runs (116 atoms): 282 to 1,093 s each on 16 vCPUs (AMD EPYC, Intel Xeon).", "levels of the glass in our DFT code, once with HSE06 and twice with dielectric-dependent PBE0, 6 runs (116 atoms): 269 to 482 s each on 16 vCPUs (AMD EPYC, Intel Xeon).", "melt and quench of the insulator on the channel with PET-MAD, 10 runs (231 atoms): 1,074 to 1,329 s each on 16 vCPUs (AMD EPYC).", "r²SCAN relaxation of the stack in our DFT code, 10 runs (231 atoms): 132 to 543 s each on 16 vCPUs (AMD EPYC, Intel Xeon)."]}